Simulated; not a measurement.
{"material": "amorphous Ge₃₆S₆₄", "nominal_atomic_percent": {"Ge": 36.0, "S": 64.0}, "how_its_cells_were_made": "A learned potential (a NEP) cooled 6 melts of about 100 atoms (starting temperature 1200 K) at 0.7 K/ps, under 0.3 GPa, and another, PET-MAD, annealed them. VASP, in r²SCAN+rVV10 without spin, then relaxed each glass's atoms and volume at 0 K. The melts were cooled under a load, which was chosen to bring six trial glasses near their measured densities. So fast a quench leaves more disorder than a real glass has, and the composition may really crystallise or unmix.", "cell": "Number 2 of 6. One cell's values scatter about the glass's.", "atoms_in_the_cell": {"Ge": 36, "S": 64}, "structure": {"method": "A learned potential's quench, last relaxed in r²SCAN+rVV10 by our DFT code.", "cubic_cell_side_angstrom": 13.82, "positions_angstrom": {"Ge": [[6.05, 8.05, 11.3], [4.18, 1.92, 12.5], [1.41, 4.91, 2.22], [12.46, 0.29, 4.41], [10.7, 7.67, 1.3], [7.32, 4.15, 8.23], [3.76, 10.34, 4.74], [9.93, 1.38, 12.44], [13.35, 5.5, 8.73], [10.2, 5.64, 6.97], [10.53, 3.22, 9.84], [12.8, 13.77, 10.63], [4.84, 5.22, 2.8], [9.22, 12.77, 4.52], [2.04, 5.81, 4.52], [1.87, 12.89, 3.54], [2.23, 11.95, 9.67], [0.32, 8.32, 1.13], [1.43, 2.72, 10.56], [4.61, 2.13, 9.13], [7.39, 5.34, 4.88], [4.32, 13.02, 0.78], [7.46, 7.19, 1.95], [4.06, 10.65, 11.95], [11.88, 8.37, 7.77], [10.21, 0.91, 1.88], [7.1, 1.23, 0.43], [7.3, 0.7, 7.07], [6.83, 11.25, 6.55], [12.98, 11.13, 9.43], [8.42, 8.47, 12.87], [4.81, 9.06, 8.38], [0.23, 5.39, 13.77], [1.34, 2.35, 4.47], [1.5, 7.26, 6.54], [12.92, 10.13, 3.18]], "S": [[6.14, 5.26, 6.73], [3.39, 3.83, 1.94], [9.56, 12.66, 2.31], [2.99, 0.94, 3.9], [7.62, 9.21, 1.03], [5.95, 2.93, 13.37], [9.03, 5.45, 8.95], [7.42, 6.55, 12.19], [4.82, 11.97, 6.12], [13.34, 13.22, 8.57], [12.52, 11.79, 11.55], [2.88, 3.69, 11.96], [7.36, 7.46, 4.18], [0.52, 1.06, 11.78], [13.78, 1.26, 5.88], [9.53, 3.49, 11.9], [7.76, 12.63, 8.1], [1.62, 6.14, 8.47], [10.78, 8.92, 3.07], [4.6, 10.93, 9.69], [5.17, 1.42, 7.09], [11.1, 1.88, 3.64], [8.62, 2.42, 1.51], [11.14, 10.31, 8.51], [9.42, 4.5, 5.24], [10.1, 7.79, 6.54], [2.94, 0.78, 0.09], [4.13, 6.63, 4.35], [2.32, 3.87, 5.72], [8.58, 2.3, 8.0], [8.17, 0.04, 12.69], [6.81, 9.22, 7.46], [3.15, 8.95, 6.85], [0.95, 9.97, 9.13], [1.74, 11.52, 5.24], [11.55, 0.95, 0.09], [1.14, 8.61, 3.13], [9.22, 5.97, 1.38], [2.08, 11.46, 12.04], [10.67, 0.7, 10.39], [13.16, 10.21, 0.8], [4.71, 0.6, 10.75], [6.46, 3.87, 3.53], [4.34, 8.57, 12.63], [1.27, 7.37, 13.21], [5.61, 6.34, 1.08], [5.8, 3.9, 9.85], [12.25, 4.67, 6.96], [3.04, 11.67, 2.01], [8.29, 10.8, 4.92], [13.41, 8.34, 6.14], [2.41, 2.38, 8.62], [11.18, 12.72, 5.61], [5.54, 11.89, 13.11], [13.39, 4.0, 10.41], [12.14, 7.13, 9.61], [7.78, 0.66, 4.9], [0.14, 3.16, 2.81], [12.63, 6.54, 1.58], [13.63, 13.29, 2.67], [6.01, 0.06, 1.97], [7.56, 9.72, 11.2], [5.03, 7.19, 9.5], [10.61, 8.49, 13.0]]}}, "density": {"method": "The volume that VASP's r²SCAN+rVV10 gave after the learned potential's quench.", "known_error": "It was about 4% under the measured density in 32 chalcogenide glasses and films.", "g_per_cm3": 2.94}, "thermal_conductivity": {"method": "Calculated by the harmonic theory of Allen and Feldman, in r²SCAN+rVV10 without spin, by our plane-wave PAW DFT code. That relaxed the cell's atoms again at its volume, to 0.003 eV/Å, and found its force constants by perturbation theory, at 300 eV and Γ. They were interpolated to 4×4×4 wavevectors, with the long-ranged forces of the Born charges. A mode's diffusivity sums its couplings to the others by the heat flux, and we gave that sum's delta function a Gaussian's standard deviation of 0.6 meV, which is four spacings of the lower half of the modes. The modes have Bose–Einstein statistics, and the structure is frozen at every temperature. Anharmonicity, the long free paths of sound waves, any electrons' heat and a film's interfaces are left out.", "known_error": "It usually reads low, and it failed its check on changes. For about 35 chalcogenide glasses and films at room temperature, it gave a median of about 0.75 of the measured value, and 0.6 to 1.15 for eight in ten. Most bulk selenides read about 0.7, as did Ge₂Sb₂Te₅, the best-measured film, while one laboratory's films and two Te-rich glasses mostly read high. It followed the changes among bulk Ge–Ga–Se glasses, but among like tellurides it did worse than assuming none. Other temperatures are unchecked, and many such glasses soften or crystallise below 600 K.", "at_300_k_w_per_m_k": 0.243, "along_x_y_and_z_at_300_k_w_per_m_k": [0.314, 0.199, 0.216], "by_temperature_w_per_m_k": {"100 K": 0.185, "150 K": 0.212, "200 K": 0.228, "250 K": 0.237, "300 K": 0.243, "400 K": 0.249, "500 K": 0.252, "600 K": 0.254}}, "dielectric_response": {"method": "Perturbation theory in r²SCAN+rVV10 by our DFT code, on one shifted k-point, with the ions' part from the harmonic modes at Γ. One soft mode can dominate that part in a cell.", "known_error": "These weren't checked against measurements, and defect levels in a quenched cell's gap can inflate them. In 99 chalcogenide cells the electronic constant was a median 6% above that of a method in VASP, and the static one 9%.", "electronic_dielectric_constant": 5.19, "static_dielectric_constant": 8.07, "mean_born_charges_e": {"Ge": 2.55, "S": -1.43}}, "run_times": ["r²SCAN+rVV10 relaxation, perturbation theory with a field and Allen–Feldman sums in our DFT code (100 atoms): 572 s on 16 vCPUs (AMD EPYC)."]}